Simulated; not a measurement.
{"formula": "Na2MgB4N4H20", "space_group": "I4_1/a", "property": "surface energy and band edges", "of": {"face": "(2 1 1)", "terminations": ["2 H (out of MgH3), with H (out of BH3) at 0.30 Å, B (out of BH) at 0.53 Å, 2 H (out of B2N2H5) at 0.87 Å, H (out of 4 H) at 1.33 Å, Na at 1.47 Å, 3 H (out of 4 H) at 1.65 Å, NH at 1.80 Å, B2N2H3 (out of B2N2H5) at 2.09 Å, H at 2.32 Å, H (out of BH) at 2.44 Å, BH2 (out of BH3) at 2.73 Å, MgH (out of MgH3) at 2.92 Å and NH at 3.09 Å beneath it as cut", "2 H (out of MgH3), with H (out of BH3) at 0.30 Å, B (out of BH) at 0.53 Å, 2 H (out of B2N2H5) at 0.87 Å, H (out of 4 H) at 1.33 Å, 3 H (out of 4 H) at 1.65 Å, NH at 1.80 Å, B2N2H3 (out of B2N2H5) at 2.09 Å, H at 2.31 Å, H (out of BH) at 2.44 Å, BH2 (out of BH3) at 2.73 Å, MgH (out of MgH3) at 2.92 Å and NH at 3.09 Å beneath it as cut"]}, "method": {"name": "r²SCAN on a slab", "program": "dft"}, "notes": ["The cut isn't flat, but goes round some atoms.", "The slab's two sides differ, so its energy and stress are their means, and any pair of numbers is in the order of the terminations.", "The slab is bare and stoichiometric. A learned potential (PET-OMat) chose its cut.", "The remaining notes are on the crystal's structure and ground state.", "The gap in r²SCAN is typically 20 to 30% too narrow, by our tests."], "caution": "Some of these results are doubtful; see the notes after them.", "structure": {"origin_choice": 2, "cell": {"a": 9.368, "c": 12.299}, "sites": [["Na", "8c", 0, 0, 0], ["Mg", "4b", 0, 0.25, 0.625], ["B", "16f", 0.0444, 0.0049, 0.2288], ["N", "16f", 0.1302, 0.3769, 0.7221], ["H", "16f", -0.0115, 0.4081, 0.2992], ["H", "16f", 0.0675, 0.0831, 0.4646], ["H", "16f", 0.0653, 0.0417, 0.8122], ["H", "16f", 0.1126, 0.0684, 0.158], ["H", "16f", 0.1612, 0.0302, 0.5667]], "relaxed_in": "r²SCAN", "starting_structure": "a measured one from the Crystallography Open Database", "slab": {"atoms": 310, "thickness_A": 19.8, "surface_cell": {"a": 9.04, "b": 15.46, "gamma": 76.9}}}, "values": {"mean_surface_energy_J_per_m2": null, "ionisation_energy_eV": null, "electron_affinity_eV": null}, "ground_state": {"method": "r²SCAN", "program": "dft", "energy_above_hull_meV_per_atom": 37, "magnetic_order": "none"}, "notes_on_the_results": {"notes": ["As cut, the slab has an electric field inside, from a polar cut or from charge that passes between its sides, and it wasn't relaxed. Another termination of this face needn't have one. Such a field tilts a slab's levels, and makes its energy depend on its thickness. So its figures are unreliable, and none is given as a value.", "The cut breaks 9.6 Na–H (2.30 to 2.42 Å) bonds per nm², besides 5.1 Na–H (2.75 Å) contacts, for the two new faces together."], "on_the_method": {"known_error": "None applies, since it gives no value."}}, "run_times": {"this_property": ["The learned potential PET-OMat, first guess at the structure, which DFT may not use (62 atoms): 14 s on 4 vCPUs (AMD EPYC).", "The learned potential PET-OMat, screening and relaxations of candidate slabs, 9 runs: from 10 s (at most 128 atoms) to 22 min (at most 128 atoms, 1 face) on 16 vCPUs (AMD EPYC), summing to 92 min.", "r²SCAN single point, 23 runs: from 9 s (62 atoms, 36 k-points) to 17 min (310 atoms, 24 k-points, cell with vacuum) on 16 vCPUs (AMD EPYC), summing to 74 min.", "r²SCAN relaxation in a fixed cell, 3 runs (4 k-points, cell with vacuum): from 66 s (186 atoms, 8 steps) to 2.2 min (310 atoms, 10 steps) on 16 vCPUs (AMD EPYC), summing to 5.4 min.", "r²SCAN single point with band energies (310 atoms, 6 k-points, bands at 12 k-points, cell with vacuum): 2.9 min on 16 vCPUs (AMD EPYC).", "r²SCAN single point with band energies, 2 runs (62 atoms, bands at 1 k-point): 8 s (2×2×2 k-mesh) and 9 s (16 k-points) on 4 vCPUs (AMD EPYC).", "HSE06 single point with band energies (62 atoms, 2×2×2 k-mesh, bands at 1 k-point): 14 s on 16 vCPUs (AMD EPYC).", "Together these used 47 vCPU-hours.", "These runs were for 7 cuts of its faces together."]}}